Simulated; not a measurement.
{"material": "amorphous PrTaO₄ on GaN", "family": "amorphous insulators on GaN and silicon carbide", "design": {"channel": "GaN", "host": "Pr", "guest": "Ta", "share": 0.5, "nitrogen": 0}, "what": "one cell of amorphous PrTaO₄", "formula": "Pr16Ta16O64", "method": "Quenched from the melt with the learned potential PET-MAD, which also gave the vibrations, and relaxed with its cell in r²SCAN (our DFT code). The gap with vibrations is from one snapshot, so its difference from the gap at rest is noisy. A gap is at Γ. It passes over one filled level for every 20 anions, and up to as many empty ones that are spread over fewer than ten atoms. The optical permittivity is from r²SCAN in VASP.", "check_against_measurements": {"summary": "Barriers for holes were compared with 18 photoemission values from three groups, mostly of simple oxides on GaN. A change of insulator within one group's values was 0.63 eV off, against 1.03 eV for predicting no change, but among the metal oxides alone it was hardly better than predicting no change. Barriers for electrons failed the same check (1.6 eV off, no better than no change), and oxynitrides, the interface's own dipole and the other properties are unchecked.", "properties": {"barrier for holes": {"bar": "missed, with an error in a change of 0.63 eV, where 0.5 was allowed and predicting no change gives 1.03", "least_change_taken_as_resolved": "0.65 eV"}}, "failed": {"barrier for electrons": "an error in a change of 1.63 eV, against a bar of 0.50 and 1.60 for predicting no change"}}, "known_limit": "Against 12 measured cases on GaN and SiC, ten of this method's conduction edges were within about 0.8 eV, as often high as low. MgO's was about 3 eV too low, and that of an oxide of Al and Ti 1.5 eV too high. So a change in the barrier for electrons between insulators was no better than predicting none. Where our DFT code holds a lanthanide's 4f shell in the core, it uses pslibrary's PAW files with an added f projector. That projector was set by agreement with VASP, so a repeat in VASP isn't wholly independent.", "caveats": ["The learned potential treated Pr as La. DFT has Pr with its 4f shell in the core, so the edges leave out any 4f levels.", "By our own rule, a cell is partly crystallised if its cations' strongest Bragg peak is over half a perfect crystal's. Glassy ones have 0.15 to 0.4 of it, and some lie between.", "The hybrid's gaps of these glasses can miss those of real films by about 2 eV either way. Silica's is 9.9 eV against a measured 8.9 (Afanas'ev and Stesmans, 2000), and MgO's barriers on GaN are 2.3 eV for holes and 0.1 for electrons, against a measured 1.2 and 2.8 (Supardan and colleagues, 2019)."], "quench_ps": 13.8, "partly_crystallised": false, "density_g_cm3": 7.066, "optical_permittivity_zz": 3.947, "gap_ev": {"r2scan": 4.383, "hse06": 5.446, "dielectric_dependent_pbe0": 6.246, "dielectric_dependent_pbe0_with_vibrations": 6.174}, "cations": {"Pr": {"anions_around": 7.5, "median_bond_angstrom": 2.495}, "Ta": {"anions_around": 5.438, "median_bond_angstrom": 1.939}}, "largest_force_left_ev_angstrom": 0.047, "structure_from_learned_potential": {"lattice_angstrom": [[11.377, 0.0, 0.0], [0.0, 11.377, 0.0], [0.0, 0.0, 11.377]], "sites_fractional": [["Ta", 0.839, 0.188, 0.9257], ["Pr", 0.5945, 0.9047, 0.3816], ["O", 0.9517, 0.9201, 0.2311], ["Pr", 0.9341, 0.359, 0.6362], ["O", 0.2386, 0.5696, 0.5534], ["O", 0.3333, 0.7918, 0.1638], ["O", 0.6132, 0.6018, 0.66], ["Pr", 0.1016, 0.3468, 0.9918], ["O", 0.2474, 0.234, 0.8439], ["Ta", 0.02, 0.4235, 0.3169], ["O", 0.5118, 0.9938, 0.5624], ["O", 0.4498, 0.6051, 0.0687], ["Pr", 0.4836, 0.8692, 0.0111], ["O", 0.9065, 0.7227, 0.5216], ["O", 0.5786, 0.7735, 0.2005], ["O", 0.1621, 0.7796, 0.3222], ["O", 0.2058, 0.1768, 0.0879], ["O", 0.1036, 0.4278, 0.7438], ["O", 0.6477, 0.1854, 0.439], ["O", 0.3387, 0.8924, 0.8309], ["Pr", 0.1745, 0.1379, 0.4787], ["O", 0.9166, 0.1493, 0.34], ["Ta", 0.8739, 0.6568, 0.0163], ["O", 0.6642, 0.7097, 0.4474], ["Ta", 0.2419, 0.4415, 0.6584], ["O", 0.4039, 0.0512, 0.0373], ["Ta", 0.4029, 0.5365, 0.9176], ["O", 0.3011, 0.2082, 0.3284], ["O", 0.8199, 0.6749, 0.863], ["O", 0.0288, 0.168, 0.9019], ["Pr", 0.8964, 0.866, 0.7926], ["Ta", 0.4217, 0.9874, 0.6995], ["Ta", 0.901, 0.9936, 0.3754], ["Ta", 0.2917, 0.8864, 0.3223], ["O", 0.7539, 0.4941, 0.467], ["O", 0.5303, 0.4268, 0.9061], ["O", 0.5623, 0.9151, 0.7959], ["Ta", 0.1997, 0.8036, 0.8588], ["O", 0.8243, 0.7326, 0.165], ["O", 0.1545, 0.8158, 0.0144], ["O", 0.1278, 0.4076, 0.1952], ["Pr", 0.1566, 0.6493, 0.1666], ["Pr", 0.7626, 0.2215, 0.2026], ["Ta", 0.8018, 0.903, 0.1165], ["O", 0.9213, 0.8324, 0.9947], ["O", 0.2817, 0.6604, 0.8854], ["O", 0.3739, 0.4886, 0.7467], ["Pr", 0.4551, 0.6118, 0.5145], ["O", 0.686, 0.2095, 0.9825], ["O", 0.049, 0.3387, 0.4548], ["O", 0.5286, 0.5615, 0.3174], ["O", 0.7353, 0.9893, 0.2476], ["O", 0.7259, 0.3057, 0.6173], ["Ta", 0.4452, 0.674, 0.2221], ["Ta", 0.3342, 0.1222, 0.1826], ["O", 0.535, 0.6774, 0.873], ["O", 0.8424, 0.5372, 0.6761], ["O", 0.441, 0.2513, 0.1479], ["O", 0.417, 0.7695, 0.3777], ["O", 0.6831, 0.8869, 0.0088], ["O", 0.4987, 0.3987, 0.4962], ["Pr", 0.1033, 0.7495, 0.5122], ["Ta", 0.7709, 0.645, 0.566], ["Ta", 0.65, 0.3473, 0.4675], ["Ta", 0.5786, 0.7577, 0.7377], ["O", 0.8526, 0.3262, 0.8305], ["O", 0.8684, 0.3998, 0.2643], ["O", 0.9079, 0.2688, 0.0612], ["O", 0.7349, 0.7908, 0.6745], ["O", 0.0886, 0.7672, 0.7404], ["O", 0.2025, 0.0074, 0.2397], ["O", 0.4871, 0.1242, 0.7561], ["O", 0.054, 0.1723, 0.655], ["O", 0.2655, 0.3077, 0.574], ["O", 0.0144, 0.574, 0.023], ["Pr", 0.7146, 0.4848, 0.8381], ["Pr", 0.7282, 0.5688, 0.2676], ["Pr", 0.4466, 0.2356, 0.9365], ["O", 0.4253, 0.9944, 0.2725], ["O", 0.1114, 0.9683, 0.8476], ["O", 0.2668, 0.0543, 0.6739], ["O", 0.8631, 0.0472, 0.0486], ["O", 0.0284, 0.5823, 0.342], ["O", 0.8222, 0.0677, 0.798], ["O", 0.4479, 0.7818, 0.6428], ["Pr", 0.4024, 0.383, 0.296], ["Pr", 0.6855, 0.0995, 0.6327], ["O", 0.3111, 0.5681, 0.2677], ["Pr", 0.0729, 0.0077, 0.07], ["O", 0.6401, 0.3657, 0.2958], ["Ta", 0.1437, 0.1241, 0.7825], ["O", 0.3039, 0.4289, 0.9855], ["O", 0.2627, 0.9292, 0.4753], ["O", 0.7629, 0.5379, 0.0466], ["O", 0.7732, 0.9736, 0.4832], ["O", 0.0255, 0.9634, 0.4754]]}, "structure_after_r2scan": {"lattice_angstrom": [[11.627, 0.094, 0.072], [0.094, 11.064, 0.172], [0.072, 0.172, 11.281]], "sites_fractional": [["Ta", 0.8521, 0.1907, 0.9156], ["Pr", 0.5854, 0.909, 0.3791], ["O", 0.9467, 0.924, 0.2333], ["Pr", 0.9343, 0.368, 0.6226], ["O", 0.2462, 0.5813, 0.5569], ["O", 0.3338, 0.7858, 0.1641], ["O", 0.6211, 0.6029, 0.6737], ["Pr", 0.1008, 0.3568, 0.9796], ["O", 0.2458, 0.2536, 0.8168], ["Ta", 0.0199, 0.42, 0.3094], ["O", 0.5061, 0.986, 0.5626], ["O", 0.439, 0.5977, 0.0732], ["Pr", 0.4867, 0.8637, 0.0174], ["O", 0.9051, 0.7255, 0.5238], ["O", 0.5739, 0.7578, 0.2025], ["O", 0.1582, 0.7752, 0.3108], ["O", 0.2153, 0.1774, 0.0638], ["O", 0.1026, 0.4356, 0.7279], ["O", 0.6136, 0.1756, 0.4577], ["O", 0.3389, 0.8988, 0.8392], ["Pr", 0.1649, 0.1281, 0.4775], ["O", 0.8959, 0.1578, 0.3367], ["Ta", 0.8735, 0.6545, 0.0239], ["O", 0.6573, 0.7125, 0.4533], ["Ta", 0.247, 0.4404, 0.6554], ["O", 0.4181, 0.057, 0.0386], ["Ta", 0.4077, 0.5387, 0.917], ["O", 0.2836, 0.1981, 0.3262], ["O", 0.8167, 0.6754, 0.8708], ["O", 0.0357, 0.1695, 0.9007], ["Pr", 0.9048, 0.8563, 0.7854], ["Ta", 0.4187, 0.9897, 0.7015], ["Ta", 0.8894, 0.9968, 0.3757], ["Ta", 0.2862, 0.8809, 0.3167], ["O", 0.7644, 0.4952, 0.4744], ["O", 0.5309, 0.424, 0.901], ["O", 0.5634, 0.9245, 0.7989], ["Ta", 0.201, 0.8057, 0.8557], ["O", 0.8218, 0.7329, 0.1703], ["O", 0.1515, 0.8069, 0.0127], ["O", 0.1233, 0.4094, 0.1829], ["Pr", 0.165, 0.6374, 0.1634], ["Pr", 0.7744, 0.2389, 0.1846], ["Ta", 0.8018, 0.9088, 0.1169], ["O", 0.9192, 0.8355, 0.9941], ["O", 0.2881, 0.6611, 0.8757], ["O", 0.3782, 0.4884, 0.7395], ["Pr", 0.4622, 0.611, 0.534], ["O", 0.7059, 0.2366, 0.97], ["O", 0.045, 0.3203, 0.4434], ["O", 0.5249, 0.5493, 0.3324], ["O", 0.7305, 0.9922, 0.2477], ["O", 0.7491, 0.2792, 0.609], ["Ta", 0.4405, 0.6595, 0.2322], ["Ta", 0.3317, 0.1269, 0.176], ["O", 0.5401, 0.6812, 0.8881], ["O", 0.8405, 0.542, 0.6856], ["O", 0.4283, 0.2635, 0.1571], ["O", 0.4102, 0.7618, 0.3804], ["O", 0.6806, 0.8974, 0.0177], ["O", 0.5149, 0.3997, 0.52], ["Pr", 0.1021, 0.7424, 0.5052], ["Ta", 0.7714, 0.647, 0.5693], ["Ta", 0.655, 0.334, 0.4748], ["Ta", 0.5853, 0.7606, 0.7477], ["O", 0.8717, 0.3327, 0.8197], ["O", 0.8706, 0.4172, 0.2571], ["O", 0.9208, 0.2803, 0.0517], ["O", 0.7363, 0.8018, 0.678], ["O", 0.094, 0.77, 0.735], ["O", 0.2002, 0.0049, 0.2273], ["O", 0.4776, 0.1328, 0.7523], ["O", 0.0534, 0.1783, 0.6533], ["O", 0.2734, 0.3229, 0.5448], ["O", 0.0152, 0.5742, 0.0242], ["Pr", 0.7214, 0.4765, 0.855], ["Pr", 0.718, 0.573, 0.2761], ["Pr", 0.4241, 0.2428, 0.9293], ["O", 0.4183, 0.9922, 0.2723], ["O", 0.1155, 0.9705, 0.8469], ["O", 0.2645, 0.0556, 0.6669], ["O", 0.8666, 0.0578, 0.051], ["O", 0.0419, 0.5763, 0.3509], ["O", 0.8314, 0.0628, 0.7984], ["O", 0.4521, 0.7805, 0.6593], ["Pr", 0.3958, 0.3649, 0.3392], ["Pr", 0.6808, 0.0788, 0.6418], ["O", 0.312, 0.548, 0.2762], ["Pr", 0.0718, 0.0039, 0.065], ["O", 0.6541, 0.3598, 0.3055], ["Ta", 0.146, 0.1307, 0.7764], ["O", 0.3041, 0.4269, 0.975], ["O", 0.2457, 0.9168, 0.4718], ["O", 0.7639, 0.5321, 0.0554], ["O", 0.7629, 0.9713, 0.483], ["O", 0.0139, 0.9714, 0.4759]]}, "run_times": ["r²SCAN and HSE06 on the channel's crystal in our DFT code (4 atoms): 11 s on 16 vCPUs (Intel Xeon).", "melt, quench and vibrations of the glass with PET-MAD, 6 runs (96 atoms): 1,605 to 1,787 s each on 4 vCPUs (AMD EPYC).", "r²SCAN relaxation of the glass in our DFT code, 6 runs (96 atoms): 270 to 1,523 s each on 16 vCPUs (Intel Xeon).", "levels of the glass in our DFT code, once with HSE06 and twice with dielectric-dependent PBE0, 6 runs (96 atoms): 278 to 512 s each on 16 vCPUs (Intel Xeon).", "melt and quench of the insulator on the channel with PET-MAD, 10 runs (279 atoms): 1,014 to 1,425 s each on 16 vCPUs (AMD EPYC).", "r²SCAN relaxation of the stack in our DFT code, 10 runs (369 atoms): 547 to 2,892 s each on 16 vCPUs (Intel Xeon)."]}